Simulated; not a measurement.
{"formula": "BaLa2PdO5", "space_group": "P4/mbm", "property": "point defect", "of": {"defect": "F on O's site", "site": ["O", "2b", 0, 0, 0.5]}, "method": {"name": "r²SCAN supercell at one k-point, searched from several starting structures in PBEsol, corrected for its size, and set against HSE06's band edges", "program": "VASP 6.6.1, with our DFT code for the band edges and the permittivity, and pydefect 0.10.1 for the correction", "known_error": "Twenty donors' levels were 0.15 eV from measured ones on average, but the seven deeper than 0.1 eV were 0.4 off and the worst 1.4; formation energies were 0.5 eV off for Schottky and Frenkel pairs, nearly all in halides, and a like calculation of neutral oxygen vacancies was 0.8 eV off."}, "notes": ["Charges from +1 to −1 were calculated, in a supercell of 72 atoms whose images lie 11.4 Å apart. There, at one mean-value k-point, away from Γ, VASP relaxed nine defect structures with PBEsol, and then, with r²SCAN, the best at each charge that the defect held. A relaxation stops, often at its first step in the second functional, once it is predicted to gain under 4 meV more in the first or 8 meV in the second, and that gain is counted. One that runs out of steps may have up to 50 meV left. The size correction (after Kumagai and Oba) uses a static permittivity of 26 to 31 by axis. Of two sites it is on the one that is lowest at a charge of +1, by 1.00 eV in PBEsol. Its other charges were started only there, and on another site its levels may differ.", "Only the nearest neighbours are listed, so longer bonds may be left out.", "The remaining notes are on the crystal's structure and ground state.", "In our tests on compounds of Rh, Ir, Pd, Pt or Au with oxygen or a halogen, the gap in r²SCAN was typically 30 to 50% narrower than HSE06's, which may itself be too wide."], "caution": "Some of these results are doubtful; see the notes after them.", "values": {"stable_charges": null, "transition_levels": null, "formation_energy_with_fermi_level_at_valence_band_top_eV": null, "formation_energy_with_fermi_level_in_mid_gap_eV": null}, "structure": {"cell": {"a": 6.886, "c": 5.939}, "sites": [["Ba", "2a", 0, 0, 0], ["La", "4h", 0.1747, 0.6747, 0.5], ["Pd", "2d", 0, 0.5, 0], ["O", "2b", 0, 0, 0.5], ["O", "8k", 0.3581, 0.8581, 0.2448]], "relaxed_in": "r²SCAN", "starting_structure": "a calculated one from the Open Quantum Materials Database"}, "ground_state": {"method": "r²SCAN", "program": "our DFT code", "energy_above_hull_meV_per_atom": 0, "magnetic_order": "none"}, "notes_on_the_results": {"notes": ["The band edges are HSE06's, by our DFT code, 4.3 eV apart. Aligned by the mean electrostatic potential, HSE06's valence-band top lies 0.90 eV below r²SCAN's, and its conduction-band bottom 0.59 eV above r²SCAN's, whose gap is 2.78 eV with the supercell's settings. Unless it is said below, a deep level stays put while those edges move, so its depth changes by that edge's shift.", "The defect's levels aren't settled, since at a charge of 0 and −1 a run didn't finish or didn't settle.", "The study goes on without counting those runs of the defect, so none of the numbers below is settled. That leaves no calculated state at a charge of −1, though one there may be stable. It may lie far lower, so any formation energy below may be far too high, and any charge beyond those that were calculated is a guess. As the Fermi level rises through the gap, the defect's charge goes from +1 to 0. (+1/0) lies 3.15 eV above the valence-band top and 1.12 eV below the conduction-band bottom: its electron traps itself on a single Pd (one with 4 O neighbours). That comes from the closed shell's own orbital, counted from the band edge, which avoids the self-interaction that spreads such a carrier. This level moves with that edge, so HSE06's shift is no part of its depth.", "At a charge of +1, it has 4 La at 2.64 Å, 8 O at 3.00 Å and 2 Ba at 3.02 to 3.06 Å, where O had 4 La at 2.54 Å, 2 Ba at 2.97 Å and 8 O at 3.06 Å. At a charge of 0 the defect has the trapped electron. 55% of its orbital is on one Pd, with 34% in all on four O nearby. The Pd's 4 bonds to O, of 2.01 Å, lengthen by 0.12 Å.", "Formation energy, not settled: 0.65 eV with the Fermi level in mid-gap (−1.49 eV at the valence-band top and 1.66 eV at the conduction-band bottom), under the conditions of growth that favour the defect most, with chemical potentials, counted from the elements at 0 K, of −4.09 eV for F and −1.64 eV for O, in equilibrium with elemental Pd, solid La₂O₃ from the Materials Project and solid BaF₂ from the Materials Project. Where the energy is below zero, the defect would form until it had moved the Fermi level.", "At a charge of 0 the defect can capture a hole from the valence-band top, which frees 3.15 eV. Its luminescence isn't settled, since its levels aren't, so these numbers are only for information. The atoms then move, by 2.2 amu^½ Å in mass-weighted distance, and give 0.95 eV to phonons, so the emission peaks at 2.20 eV. Of that relaxation, 0.26 eV is the correction for the cell's size, mostly for the ions' polarisation beyond it. The motion and its forces are only those within the cell. By the forces that set off that motion, the phonons' mean energy is 64 meV, and so the Huang–Rhys factor is 15. That makes the band 0.58 eV wide at half its height in the cold, and 0.63 eV at 300 K. The two states' parabolas cross 1.3 eV up, which is the classical barrier to capture without light. Any error in HSE06's gap passes into these energies.", "At a charge of 0 and −1 at least one starting structure didn't settle, or rearranged the whole cell, and is left out. At a charge of −1 the extra electrons spread widely from each of the search's usual starting structures that settled in PBEsol, whose conduction band lies too low. A DX centre isn't ruled out."]}, "run_times": {"this_property": ["Our DFT code, r²SCAN single point (18 atoms, 36 k-points): 6 s on 4 vCPUs (AMD EPYC).", "Our DFT code, HSE06 single point with band energies (18 atoms, 36 k-points, bands at 4 k-points): 97 s on 16 vCPUs (AMD EPYC).", "Our DFT code, r²SCAN single point with band energies (18 atoms, 5×5×5 k-mesh, bands at 4 k-points): 9 s on 4 vCPUs (AMD EPYC).", "Our DFT code, r²SCAN DFPT Γ-point phonons, permittivity and Born charges with their ground state (18 atoms, 48 k-points, further k-points of its own for the field's response): 34 s on 16 vCPUs (AMD EPYC).", "pydefect, finite-size charge corrections, 10 runs: 2 to 5 s each on 4 vCPUs, summing to 26 s.", "Its runs, timed or not, include those on the perfect crystal, and any on an element, but not those behind its hull of competing phases."]}}